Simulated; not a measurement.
{"material": "amorphous Si₇₂N₂₈ at 2.377 g/cm³", "nominal_atomic_percent": {"N": 28.0, "Si": 72.0}, "how_its_cells_were_made": "Learned potentials (NEPs) cooled 6 melts of about 100 atoms (starting temperature 3000 to 3300 K) at 5.2 to 23 K/ps, at the stated density. Of several coolings of each, the amorphous one of lowest energy was annealed by the learned potential PET-MAD. The amorphous ones were 5 from NEP89 and 1 from the NEP fitted to PBEsol. VASP, in r²SCAN+rVV10 without spin, then relaxed each glass's atoms at 0 K. Springs hindered gas molecules from forming while it was hot. The density is an input. So fast a quench leaves far more dangling bonds than a real film has, and the composition may really crystallise or unmix.", "cell": "Number 6 of 6. One cell's values scatter about the glass's.", "atoms_in_the_cell": {"N": 28, "Si": 72}, "structure": {"method": "A learned potential's quench, last relaxed in r²SCAN+rVV10 by our DFT code.", "cubic_cell_side_angstrom": 11.903, "positions_angstrom": {"N": [[8.76, 9.69, 2.23], [6.24, 0.48, 1.3], [1.76, 3.23, 0.92], [1.69, 10.11, 4.06], [2.0, 6.42, 10.75], [1.62, 0.45, 1.03], [4.56, 1.91, 2.96], [11.39, 10.86, 2.21], [0.2, 10.31, 11.39], [2.15, 0.04, 10.3], [3.72, 4.68, 2.61], [0.98, 1.83, 8.16], [5.82, 6.39, 1.7], [6.04, 9.42, 1.77], [4.0, 1.77, 0.09], [3.99, 8.31, 3.22], [5.94, 3.45, 1.24], [2.28, 2.78, 10.11], [4.09, 10.93, 0.2], [3.7, 4.69, 0.14], [1.06, 10.02, 8.49], [2.57, 9.14, 10.59], [4.13, 11.08, 2.88], [4.14, 7.2, 9.24], [1.42, 4.58, 8.17], [2.05, 9.64, 1.5], [1.21, 5.93, 1.54], [4.04, 7.99, 0.33]], "Si": [[9.75, 11.21, 9.2], [3.74, 6.06, 5.88], [9.44, 7.6, 5.28], [11.64, 2.33, 3.51], [4.26, 2.36, 7.16], [2.98, 9.78, 2.99], [10.85, 7.89, 3.32], [2.25, 3.08, 8.41], [7.13, 7.81, 4.46], [11.35, 10.23, 7.83], [7.93, 1.55, 5.53], [8.04, 9.97, 8.24], [7.24, 9.71, 3.08], [7.76, 2.13, 9.36], [3.04, 3.15, 11.58], [1.44, 10.33, 10.13], [0.7, 6.4, 11.86], [10.34, 10.24, 11.23], [0.66, 1.92, 1.27], [4.79, 9.32, 6.98], [7.99, 0.84, 1.02], [0.33, 4.62, 6.75], [9.73, 10.97, 1.54], [10.44, 1.33, 5.34], [4.71, 7.96, 4.85], [5.24, 10.95, 1.49], [7.88, 4.15, 10.61], [3.82, 3.31, 3.67], [2.45, 4.7, 1.44], [8.36, 4.61, 7.03], [4.94, 4.01, 5.59], [4.96, 4.87, 1.37], [11.53, 2.38, 7.16], [1.71, 5.21, 4.98], [11.1, 5.98, 10.07], [11.29, 11.12, 5.68], [9.77, 8.56, 7.45], [7.27, 3.75, 5.08], [4.56, 0.47, 3.94], [8.35, 4.46, 3.01], [0.36, 6.01, 3.14], [11.85, 9.99, 3.69], [6.45, 10.94, 6.81], [6.45, 1.28, 7.55], [3.19, 9.48, 0.22], [3.02, 0.35, 11.82], [6.78, 9.48, 10.21], [1.79, 2.81, 4.58], [7.67, 3.34, 1.0], [5.0, 7.95, 1.76], [9.59, 3.04, 8.27], [2.37, 9.45, 7.35], [11.12, 1.92, 11.24], [2.97, 7.18, 7.86], [6.76, 11.63, 4.57], [1.73, 10.92, 5.63], [1.14, 1.43, 9.87], [3.31, 7.55, 10.69], [10.6, 4.44, 3.71], [9.06, 8.01, 1.62], [1.34, 6.06, 9.11], [0.8, 10.81, 1.08], [5.19, 1.9, 1.37], [3.01, 1.02, 5.65], [7.42, 6.53, 2.53], [10.18, 5.47, 5.91], [10.21, 3.89, 10.35], [7.42, 5.91, 8.86], [5.75, 7.83, 8.81], [9.33, 7.18, 9.29], [9.01, 0.82, 10.78], [8.8, 8.46, 11.16]]}}, "density": {"method": "It's an input.", "g_per_cm3": 2.38}, "pressure": {"method": "The static pressure at that density, in r²SCAN+rVV10 by our DFT code.", "known_error": "It was within 1.5 GPa of VASP's in 19 films. It depends on the quench, and isn't a prediction of a deposited film's stress.", "gpa": -2.2}, "thermal_conductivity": {"method": "Calculated by the harmonic theory of Allen and Feldman, in r²SCAN+rVV10 without spin, by our plane-wave PAW DFT code. That relaxed the cell's atoms again at its volume, to 0.003 eV/Å, and found its force constants by perturbation theory, at 500 eV and the k-point (¼, ¼, ¼). They were interpolated to 4×4×4 wavevectors, with the long-ranged forces of the Born charges. A mode's diffusivity sums its couplings to the others by the heat flux, and we gave that sum's delta function a Gaussian's standard deviation of 1.3 meV, which is four spacings of the lower half of the modes. The modes have Bose–Einstein statistics, and the structure is frozen at every temperature. Anharmonicity, the long free paths of sound waves, any electrons' heat and a film's interfaces are left out.", "known_error": "It failed its check, and can read far too low. For 17 films of silicon nitride, silicon and carbon at room temperature, it gave a median 0.7 of the measured value, and 0.4 to 1.0 for eight in ten. It told them apart no better than one constant does. Hydrogenated silicon came out at a third of the measured value, and a bulk diamond-like carbon at under a tenth. Three carbon films read 0.8 to 1.5 at room temperature, and 0.4 to 0.9 at 100 K.", "cautions": ["Some of these results are doubtful; see the notes after them."], "at_300_k_w_per_m_k": 0.762, "along_x_y_and_z_at_300_k_w_per_m_k": [0.788, 0.765, 0.731], "by_temperature_w_per_m_k": {"100 K": 0.4, "150 K": 0.558, "200 K": 0.657, "250 K": 0.72, "300 K": 0.762, "400 K": 0.811, "500 K": 0.838, "600 K": 0.854}, "notes_on_the_results": {"cautions": ["In this cell, halving or doubling the Gaussian changes the value at 100 K by 18%."]}}, "dielectric_response": {"method": "Perturbation theory in r²SCAN+rVV10 by our DFT code, on a shifted 2×2×2 mesh, with the ions' part from the harmonic modes at Γ. One soft mode can dominate that part in a cell.", "known_error": "These weren't checked against measurements, and defect levels in a quenched cell's gap can inflate them. In 16 cells the electronic constant was a median 7% above that of a method in VASP, and the static one 11%.", "electronic_dielectric_constant": 11.0, "static_dielectric_constant": 13.3, "mean_born_charges_e": {"N": -3.05, "Si": 1.19}}, "run_times": ["r²SCAN+rVV10 relaxation, perturbation theory with a field and Allen–Feldman sums in our DFT code (100 atoms): 830 s on 16 vCPUs (AMD EPYC)."]}